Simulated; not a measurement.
{"formula": "Tl2BiP2S7", "space_group": "C2/c", "property": "relaxed structure and ground state", "method": {"name": "optB86b-vdW", "program": "VASP 6.6.1", "in_general": "The crystal is relaxed with density functional theory in VASP, a plane-wave PAW code, using optB86b-vdW, a nonlocal van der Waals functional, with spin. DFT starts from a learned potential's guess (PET-MAD or PET-OMat) where that lies near the starting structure, and from the starting structure too where the guess goes far. A few collinear magnetic orders are tried wherever a moment survives, and the relaxation keeps the starting symmetry unless such an order lowers it. All this is at 0 K, for perfectly ordered crystals, without zero-point energy, spin–orbit coupling or a Hubbard U. VASP gives the energies, forces and stresses, and our own optimiser moves the atoms and the cell, with the stress corrected for the finite cutoff.", "caveats": ["Spin–orbit coupling, which is left out, may narrow this gap. In our tests on 266 insulators with bismuth, pooled over methods from PBE and r²SCAN to hybrids and G₀W₀, it took 0.45 eV off the gap in the median, and up to 1.7."]}, "values": {"volume_Å3_per_atom": 25.43, "density_g_per_cm3": 4.92, "formation_energy_eV_per_atom": -0.409, "band_gap_eV": 1.94, "least_direct_gap_eV": 2.01, "magnetic_order": "none"}, "structure": {"cell": {"a": 23.084, "b": 6.698, "c": 18.432, "beta": 121.08}, "sites": [["Tl", "8f", 0.0085, 0.0295, 0.3809], ["Tl", "8f", 0.1801, 0.4923, 0.5252], ["Bi", "8f", 0.1611, 0.451, 0.744], ["P", "8f", 0.049, 0.4751, 0.8115], ["P", "8f", 0.163, 0.0098, 0.1347], ["S", "8f", 0.0245, 0.4777, 0.9009], ["S", "8f", 0.0984, 0.2197, 0.8105], ["S", "8f", 0.0979, 0.2279, 0.5834], ["S", "8f", 0.1019, 0.2808, 0.3094], ["S", "8f", 0.1044, 0.2612, 0.1001], ["S", "8f", 0.2186, 0.0299, 0.7658], ["S", "8f", 0.2288, 0.0158, 0.09]], "relaxed_in": "optB86b-vdW", "starting_structure": "a measured one from the Crystallography Open Database", "before_relaxation": {"space_group": "C2/c", "cell": {"a": 22.964, "b": 6.694, "c": 18.472, "beta": 121.2}, "sites": [["Tl", "8f", 0.011, 0.0234, 0.3864], ["Tl", "8f", 0.1819, 0.4988, 0.5269], ["Bi", "8f", 0.1605, 0.4558, 0.7454], ["P", "8f", 0.0488, 0.4824, 0.8112], ["P", "8f", 0.1624, 0.0021, 0.1348], ["S", "8f", 0.0242, 0.4837, 0.8996], ["S", "8f", 0.0985, 0.2295, 0.8104], ["S", "8f", 0.0986, 0.2356, 0.5827], ["S", "8f", 0.1015, 0.2754, 0.3088], ["S", "8f", 0.1048, 0.252, 0.0982], ["S", "8f", 0.2168, 0.0349, 0.7642], ["S", "8f", 0.2305, 0.0085, 0.0931]]}}, "measured": ["Measured at 175 K: a = 22.964 Å, b = 6.694 Å, c = 18.472 Å and β = 121.20° (McGuire et al., Chemistry of Materials, 2005; COD 4000519). The relaxed volume is 0.5% larger. In the measured cell, the relaxed fractional coordinates put every atom within 0.10 Å of its measured place."], "notes_on_the_results": {"notes": ["Relaxed Tl₂BiP₂S₇: space group C2/c, 48 atoms in the primitive cell, 25.43 Å³ per atom, 4.92 g/cm³", "Neighbours: Tl1 has 9 S at 3.20 to 3.52 Å [1 more S at 3.97 Å]. Tl2 has 8 S at 3.11 to 3.70 Å [1 more S at 3.90 Å]. Bi has 7 S at 2.80 to 3.05 Å. P1 has 3 S (1 at 2.00, 1 at 2.05 and 1 at 2.06 Å) and 1 P at 2.23 Å. P2 has 4 S (2 at 2.05, 1 at 2.07 and 1 at 2.09 Å). S1 has 1 P at 2.00 Å and 3 Tl (1 at 3.11, 1 at 3.32 and 1 at 3.42 Å). S2 and S5 have 1 P at 2.05 to 2.06 Å, 1 Bi at 2.80 to 2.98 Å and 2 Tl at 3.19 to 3.51 Å. S3, S4 and S7 have 1 P at 2.05 to 2.07 Å, 1 Bi at 2.80 to 2.94 Å and 3 Tl at 3.16 to 3.70 Å. S6 has 1 P at 2.09 Å, 2 Bi at 2.92 and 3.05 Å and 1 Tl at 3.33 Å. The shortest Bi–P distance is 3.40 Å and Tl–P 3.52 Å.", "DFT ends in this structure both from the starting structure and from a learned potential's guess.", "Formation energy: −0.409 eV per atom, from hcp Tl (space group P6_3/mmc), rhombohedral Bi (space group R-3m), black P (space group Cmce; measured enthalpies usually start from red P or else from white P, which lies higher) and orthorhombic S₈ (space group Fddd).", "Magnetism: no moments survive from a start with parallel spins.", "Band gap (optB86b-vdW): 1.94 eV, indirect, from the zone-boundary point k = (0.5, 0.5, 0) to a point near k = (0.41, 0, −0.49). The least direct gap is 2.01 eV, at the zone-boundary point k = (1, 0, 0). Spin–orbit coupling, which is left out, may narrow this gap. In our tests on 266 insulators with bismuth, pooled over methods from PBE and r²SCAN to hybrids and G₀W₀, it took 0.45 eV off the gap in the median, and up to 1.7. Here k is in the reciprocal axes of the conventional cell."]}, "run_times": {"this_calculation": ["The learned potential PET-MAD, first guess at the structure, which DFT may not use (48 atoms): 35 s on 4 vCPUs (AMD EPYC).", "VASP, optB86b-vdW single point, 2 runs (48 atoms, 5 k-points, spin-polarised, light settings): 4.0 to 7.3 min each on 32 vCPUs (AMD EPYC).", "The learned potential PET-OMat, finite-difference Hessian to precondition DFT's relaxation, 3 runs (48 atoms): 13 to 18 s each on 4 vCPUs (Intel Xeon), summing to 48 s.", "VASP, optB86b-vdW relaxation, 3 runs (48 atoms): from 8.9 min (3 k-points, 4 steps) to 83 min (5 k-points, 7 steps) on 32 vCPUs, summing to 1.8 h.", "VASP, optB86b-vdW single point with band energies (48 atoms, 10 k-points, bands at 74 k-points): 28 min on 32 vCPUs (AMD EPYC).", "Together these used 79 vCPU-hours."]}}